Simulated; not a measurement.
{"formula": "RbNa2BO3", "space_group": "Pmmn", "property": "point defect", "of": {"defect": "Na vacancy"}, "method": {"name": "r²SCAN supercell at one k-point, searched from several starting structures in PBEsol, corrected for its size, and set against HSE06's band edges", "program": "VASP 6.6.1, with our DFT code for the band edges and the permittivity, and pydefect 0.10.1 for the correction", "known_error": "This sort of defect wasn't checked systematically, but donors' levels deeper than 0.1 eV were 0.4 eV from measured ones on average, and anion vacancies' 0.6 eV, and localised holes were up to 0.8 eV too deep; formation energies were 0.5 eV off for Schottky and Frenkel pairs, nearly all in halides, and a like calculation of neutral oxygen vacancies was 0.8 eV off."}, "notes": ["Charges from +1 to −1 were calculated, in a supercell of 56 atoms whose images lie 10.0 Å apart. There, at one mean-value k-point, away from Γ, VASP relaxed five defect structures with PBEsol, and then, with r²SCAN, the best at each charge that the defect held. A relaxation stops, often at its first step in the second functional, once it is predicted to gain under 4 meV more in the first or 8 meV in the second, and that gain is counted. One that runs out of steps may have up to 50 meV left. The size correction (after Kumagai and Oba) uses a static permittivity of 6.0 to 7.1 by axis.", "The remaining notes are on the crystal's structure and ground state.", "The gap in r²SCAN is typically 20 to 30% too narrow, by our tests."], "caution": "Some of these results are doubtful; see the notes after them.", "values": {"host_band_gap_eV": 4.85, "stable_charges": [0, -1], "further_charges_may_be_stable": true, "transition_levels": [{"charges": "0/-1", "above_valence_band_eV": 1.4, "below_conduction_band_eV": 3.45, "kind": "hole localised at the defect"}], "formation_energy_with_fermi_level_at_valence_band_top_eV": {"0": 0.83, "-1": 2.23}, "formation_energy_with_fermi_level_in_mid_gap_eV": -0.2, "growth_for_these_energies": {"favours_the_defect": "most", "chemical_potentials_from_elements_at_0_K_eV": {"Na": -2.06}, "in_equilibrium_with": ["O₂ gas at 1000 K and 1 bar", "solid RbBO₂ from the Materials Project"]}, "opposite_growth": {"chemical_potentials_from_elements_at_0_K_eV": {"Na": -0.01}, "in_equilibrium_with": ["elemental Rb", "solid Na₃BO₃ from the Materials Project"], "adds_to_formation_energy_eV": 2.05}, "unpaired_electrons": {"0": 1, "-1": 0}, "capture_of_a_carrier": {"charge_before": 0, "captures": "electron", "zero_phonon_line_eV": 3.45, "relaxation_energy_eV": 1.2, "mean_phonon_energy_meV": 86, "huang_rhys_factor": 14.0, "classical_barrier_to_nonradiative_capture_eV": 1.06, "emission_peak_if_radiative_eV": 2.25, "emission_width_at_300_K_eV": 0.78}}, "structure": {"origin_choice": 2, "cell": {"a": 5.668, "b": 6.084, "c": 5.526}, "sites": [["Rb", "2a", 0.25, 0.25, 0.1104], ["Na", "4e", 0.25, 0.5187, 0.6343], ["B", "2b", 0.25, 0.75, 0.2133], ["O", "2b", 0.25, 0.75, 0.9639], ["O", "4f", 0.5398, 0.25, 0.655]], "relaxed_in": "r²SCAN", "starting_structure": "a measured one from the Crystallography Open Database"}, "ground_state": {"method": "r²SCAN", "program": "our DFT code", "energy_above_hull_meV_per_atom": 0, "magnetic_order": "none"}, "notes_on_the_results": {"notes": ["Aligned by the mean electrostatic potential, HSE06's valence-band top lies 0.83 eV below r²SCAN's, and its conduction-band bottom 0.16 eV above r²SCAN's, whose gap is 3.86 eV with the supercell's settings. Unless it is said below, a deep level stays put while those edges move, so its depth changes by that edge's shift.", "At the level (0/−1) the hole is localised on a pair of O that were 2.37 Å apart. Its energy is taken from the orbital that it empties, in the distorted cell with that orbital filled, since r²SCAN would spread it out, and moves with the valence-band top from r²SCAN to HSE06. It isn't known whether the defect can turn positive, since no starting structure put a second hole into the first one's distortion.", "At a charge of −1, its 5 nearest O (at first 2.30 to 2.44 Å away) move about 0.2 Å outwards, and its nearest B (at first 2.72 Å away) moves about 0.05 Å outwards. At a charge of 0 the defect has the localised hole. It is shared by two O, which close from 2.37 to 2.19 Å and hold 48% and 41% of its orbital.", "At a charge of 0 the defect can capture an electron from the conduction-band bottom, which frees 3.45 eV. The atoms then move, by 2.9 amu^½ Å in mass-weighted distance, and give 1.20 eV to phonons, so the emission peaks at 2.25 eV. Of that relaxation, 0.49 eV is the correction for the cell's size, mostly for the ions' polarisation beyond it. The motion and its forces are only those within the cell. By the forces that set off that motion, the phonons' mean energy is 86 meV, and so the Huang–Rhys factor is 14. That makes the band 0.75 eV wide at half its height in the cold, and 0.78 eV at 300 K. The two states' parabolas cross 1.1 eV up, which is the classical barrier to capture without light. Any error in HSE06's gap passes into these energies. Stiff modes rule the phonons' mean energy, so the Huang–Rhys factor is a lower bound. In our tests in GaN, this method's emission peaks were 0.15 to 0.9 eV too low.", "By this method a hole also traps itself in the perfect crystal, by 0.66 eV, so no more than the rest of its depth binds it to the defect.", "O₂ is taken as no richer than at 1000 K and 1 bar, and all else is at 0 K. With the Fermi level less than 2.62 eV below the conduction-band bottom its energy is below zero, so it would form until it had pushed the Fermi level back.", "HSE06 often makes so wide a gap too narrow, by a few tenths of an eV or, in the widest, by over 2 eV, so levels may lie further from one edge or both than is given, and one just inside the true gap may be missed. The edges' error also passes into the formation energies of charged states, and of those with a shallow or localised carrier."]}, "run_times": {"this_property": ["Our DFT code, r²SCAN single point (14 atoms, 54 k-points): 8 s on 4 vCPUs (AMD EPYC).", "Our DFT code, HSE06 single point (14 atoms, 36 k-points): 22 s on 16 vCPUs (AMD EPYC).", "Our DFT code, r²SCAN single point with band energies (14 atoms, 108 k-points, bands at 4 k-points): 9 s on 4 vCPUs (AMD EPYC).", "Our DFT code, r²SCAN DFPT Γ-point phonons, permittivity and Born charges with their ground state (14 atoms, 54 k-points, further k-points of its own for the field's response): 25 s on 16 vCPUs (AMD EPYC).", "pydefect, finite-size charge corrections, 10 runs: 2 to 4 s each on 4 vCPUs (AMD EPYC), summing to 25 s.", "Its runs, timed or not, include those on the perfect crystal, and any on an element, but not those behind its hull of competing phases."]}}